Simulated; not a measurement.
{"formula": "Cs2SnBr6", "space_group": "Fm-3m", "property": "relaxed structure and ground state", "method": {"name": "BEEF-vdW", "program": "VASP 6.6.1", "in_general": "The crystal is relaxed with density functional theory in VASP, a plane-wave PAW code, using BEEF-vdW, a nonlocal van der Waals functional that was trained on molecules, solids and surfaces, with spin. DFT starts from a learned potential's guess (PET-MAD or PET-OMat) where that lies near the starting structure, and from the starting structure too where the guess goes far. A few collinear magnetic orders are tried wherever a moment survives, and the relaxation keeps the starting symmetry unless such an order lowers it. All this is at 0 K, for perfectly ordered crystals, without zero-point energy, spin–orbit coupling or a Hubbard U. VASP gives the energies, forces and stresses, and our own optimiser moves the atoms and the cell, with the stress corrected for the finite cutoff."}, "values": {"volume_Å3_per_atom": 40.73, "density_g_per_cm3": 3.91, "formation_energy_eV_per_atom": -1.318, "band_gap_eV": 1.4, "least_direct_gap_eV": 1.4, "magnetic_order": "none"}, "structure": {"cell": {"a": 11.361}, "sites": [["Cs", "8c", 0.25, 0.25, 0.25], ["Sn", "4a", 0, 0, 0], ["Br", "24e", 0.2357, 0, 0]], "relaxed_in": "BEEF-vdW", "starting_structure": "a calculated one from the Materials Project", "before_relaxation": {"space_group": "Fm-3m", "cell": {"a": 10.986}, "sites": [["Cs", "8c", 0.25, 0.25, 0.25], ["Sn", "4a", 0, 0, 0], ["Br", "24e", 0.2394, 0, 0]]}}, "notes_on_the_results": {"notes": ["Relaxed Cs₂SnBr₆: space group Fm-3m, 9 atoms in the primitive cell, 40.73 Å³ per atom, 3.91 g/cm³", "Neighbours: Cs has 12 Br at 4.02 Å [CsBr₁₂ cuboctahedron]. Sn has 6 Br at 2.68 Å [SnBr₆ octahedron]. Br has 1 Sn at 2.68 Å and 4 Cs at 4.02 Å.", "Formation energy: −1.318 eV per atom, from bcc Cs (space group Im-3m), grey Sn (space group Fd-3m) and solid Br₂ (space group Cmce).", "Magnetism: no moments survive from a start with parallel spins.", "Band gap (BEEF-vdW): 1.40 eV, direct, at Γ."]}, "run_times": {"this_calculation": ["VASP, BEEF-vdW single point (9 atoms, 16 k-points, spin-polarised, light settings): 36 s on 16 vCPUs (AMD EPYC).", "The learned potential PET-OMat, finite-difference Hessian to precondition DFT's relaxation, 2 runs (9 atoms): 12 to 13 s each on 4 vCPUs (AMD EPYC).", "VASP, BEEF-vdW relaxation, 2 runs (9 atoms): 2.5 min (16 k-points, 4 steps) and 2.6 min (4×4×4 k-mesh, 3 steps) on 16 vCPUs (AMD EPYC).", "VASP, BEEF-vdW single point with band energies (9 atoms, 3×3×3 k-mesh, bands at 24 k-points): 99 s on 16 vCPUs (AMD EPYC).", "Together these used 2.0 vCPU-hours."]}}